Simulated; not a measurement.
{"formula": "PtAs2", "space_group": "Pa-3", "property": "sound speeds, the Debye temperature, and rough estimates of the thermal conductivity", "method": {"name": "Christoffel's equation for sound, starting from the crystal as relaxed in r²SCAN+D3", "program": "dft", "run_in": "r²SCAN+D3", "by_quantity": ["Debye temperature, longitudinal speed of sound, transverse speed of sound: r²SCAN+D3, from the elastic constants"], "in_general": "The elastic constants, from strained cells in the ground state's own method, give the speeds and the Debye temperature. Cahill's model gives the conductivity of a glass, and Slack's formula a rough one for the crystal, with no scattering calculated and the anharmonicity guessed from Poisson's ratio. In our test on 51 measured crystals, with r²SCAN's elastic constants, Slack's was typically off by a factor of 2.6, either way. The ground state's own program gives the stresses. Our own scripts fit the elastic constants to them, and apply the published formulas."}, "structure": {"cell": {"a": 5.979}, "sites": [["Pt", "4a", 0, 0, 0], ["As", "8c", 0.3838, 0.3838, 0.3838]], "relaxed_in": "r²SCAN+D3", "starting_structure": "a measured one from the Crystallography Open Database"}, "values": {"longitudinal_sound_speed_of_a_polycrystal_in_km/s": 5.26, "shear_sound_speed_of_a_polycrystal_in_km/s": 3.09, "Debye_mean_of_the_sound_speeds_in_km/s": 3.41, "highest_sound_speed_in_any_direction_in_km/s": 5.68, "lowest_sound_speed_in_any_direction_in_km/s": 2.79, "acoustic_impedance_of_a_polycrystal_in_MRayl": 56.4, "Debye_temperature_from_the_elastic_constants_in_K": 388, "least_lattice_thermal_conductivity_at_300_K_by_Cahill's_model_in_W/(m_K)": 0.84, "lattice_thermal_conductivity_at_300_K_by_Slack's_formula_in_W/(m_K)": 17.6}, "notes_on_the_results": {"notes": ["Sound, from the elastic constants by the DFT code's r²SCAN+D3: in a polycrystal 5.26 km/s lengthwise and 3.09 in shear, from a bulk modulus of 160 GPa, a shear modulus of 102 GPa and a density of 10.72 g/cm³. Its acoustic impedance is 56.4 MRayl.", "The three waves' speeds in km/s are 5.68, 2.79 and 2.79 along a. Over all directions they range from 2.79 to 5.68.", "Debye temperature: 388 K, from a mean speed of 3.41 km/s, which is over the single crystal's directions and weights the slowest waves most.", "Cahill's model gives 0.84 W/(m K) at 300 K for the conductivity that its lattice would have as a glass, which is roughly the least that it could have.", "Slack's formula gives 18 W/(m K) at 300 K, for 12 atoms in the primitive cell and a Grüneisen parameter of 1.43, which is only guessed from Poisson's ratio, 0.24. No scattering of phonons was calculated."]}, "run_times": {"this_calculation": ["r²SCAN+D3 relaxation in a fixed cell for the elastic constants, 2 runs (12 atoms, 12×12×12 k-mesh, 4 steps): 3.9 to 8.3 min each on 16 vCPUs (Intel Xeon)."]}}